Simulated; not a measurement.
{"formula": "CsSeO2F", "space_group": "P2_1/m", "property": "band gap", "method": {"name": "HSE06, without phonons or spin–orbit coupling, but for the values that name the coupling", "program": "dft", "known_error": "In our tests on crystals other than halides to which it gave 4 to 6 eV, HSE06 missed 14 measured band gaps by 0.4 eV on average, nearly always too narrow, and 28 edges of absorption by as much, either way."}, "notes": ["Coordinates of k are in the reciprocal axes of the conventional cell."], "caution": "The crystal's structure or ground state is in some doubt; see the notes after the results.", "values": {"band_gap_eV": 4.91, "gap_type": "direct", "valence_top_at": "zone-boundary point k = (0.5, 0, 0)", "conduction_bottom_at": "zone-boundary point k = (0.5, 0, 0)", "least_direct_gap_eV": 4.91, "band_gap_with_spin_orbit_eV": 4.91}, "structure": {"cell": {"a": 4.773, "b": 6.403, "c": 7.66, "beta": 111.13}, "sites": [["Cs", "2e", 0.1532, 0.25, 0.323], ["Se", "2e", 0.4401, 0.25, 0.8654], ["O", "4f", 0.3811, 0.0434, 0.7301], ["F", "2e", 0.0675, 0.25, 0.8995]], "relaxed_in": "r²SCAN+rVV10", "starting_structure": "a calculated one, made by putting other elements into a structure from the Materials Project or the Crystallography Open Database and relaxing it with the learned potential PET-OMat"}, "ground_state": {"method": "r²SCAN+rVV10", "program": "dft", "energy_above_hull_meV_per_atom": 31, "band_gap_eV": 3.87, "magnetic_order": "none"}, "notes_on_the_results": {"notes": ["The conduction bands are as low at the zone-boundary point k = (0.5, 0, −0.5), to within 0.01 eV.", "Spin–orbit coupling doesn't change the gap in r²SCAN on this structure, and so is taken not to change HSE06's.", "The remaining notes are on the crystal's structure and ground state.", "The crystal lies 31 meV per atom above another structure of this formula, one from our own calculations in space group Cm."]}, "run_times": {"this_property": ["HSE06 single point with band energies (10 atoms, 24 k-points, bands at 5 k-points): 10 s on 16 vCPUs (AMD EPYC).", "r²SCAN single point, 2 runs (10 atoms): 7 s (54 k-points) and 15 s (180 k-points) on 4 vCPUs.", "r²SCAN single point with band energies (10 atoms, 54 k-points, bands at 121 k-points): 6 s on 16 vCPUs (AMD EPYC).", "r²SCAN single point with band energies, 2 runs (10 atoms, 54 k-points): 10 s (bands at 33 k-points) and 10 s (bands at 30 k-points) on 4 vCPUs.", "r²SCAN+SOC single point with band energies (10 atoms, 54 k-points, with a search for the band edges over many further k-points): 10 s on 16 vCPUs (Intel Xeon).", "Together these used 9.7 vCPU-minutes.", "Of these, the runs added for a study of the band edges with spin–orbit coupling (methods run: r²SCAN, r²SCAN+SOC) used 7.1 vCPU-minutes.", "A calculation may also rest on runs that weren't added for it."]}}